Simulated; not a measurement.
{"material": "amorphous As₁₃Se₈₇", "family": "infrared chalcogenide glasses", "design": {"base": "Se", "second": "As", "second_percent": 13, "third": null, "third_percent": 0, "fourth": null, "fourth_percent": 0}, "nominal_atomic_percent": {"As": 13.0, "Se": 87.0}, "method": "A learned potential (a NEP) cooled 6 melts of about 100 atoms (starting temperature 1200 K) at 0.7 K/ps, under 0.3 GPa, and another, PET-MAD, annealed them. r²SCAN+rVV10 then relaxed each glass's atoms and volume at 0 K. The melts were cooled under a load, which was chosen to bring six trial glasses near their measured densities. So fast a quench leaves more disorder than a real glass has, and the composition may really crystallise or unmix. VASP then calculated the cells in r²SCAN+rVV10 at one k-point, without spin. A cell counts as relaxed if no force is over 0.15 eV/Å. A learned potential proposes how the ions follow a strain or a field, and directions in which it slides are pinned. That can leave one cell's modulus a fifth too high. The moduli are Voigt's averages, an upper bound. Neighbours are counted within 0.4 Å of the sum of their covalent radii but not across four-membered rings, and their means are over the atoms. The mean bond length averages each kind of bond's median. The formation energy is from the elements' crystals and molecules, whose runs had their own cutoff and k-meshes, with no correction. The electrons' responses are plain r²SCAN's. The spectrum is of independent electrons on a finer mesh, with the empty bands raised by HSE06's shift. Tauc's line is fitted where α is 100,000 to 400,000 per cm. The index is at 1550 nm, from that spectrum alone. The index leaves out the defects' absorption, below the Tauc gap or under 0.25 eV in r²SCAN. A nearly gapless cell's index can be a fifth from the others'.", "check_against_measurements": {"summary": "Against measurements on chalcogenide films and glasses, this method's mean error, and its root-mean-square error in a change, were: density 3% low and 4% (32 cases, and 1 with no value); Young's modulus 14% low and 20% (32 cases); index 7% high and 11% (18 cases); dielectric constant κ 4% high and 24% (8 cases, and 2 with no value); Tauc gap 22% low and 29% (27 cases). Over amorphous materials of all sorts, they were 1% high and 2% for 50 bond lengths, and 1% high and 13% for 53 coordination numbers. Between like materials the Tauc gap did no better than predicting no change. There were too few cases to judge dielectric constant κ. No formation energy or thermal conductivity was compared.", "properties": {"density": {"bar": "met", "least_change_taken_as_resolved": "10%"}, "Young's modulus": {"bar": "missed, with an error in a change of 20%, against a bar of 13% and 44% for predicting no change", "least_change_taken_as_resolved": "22%"}, "refractive index": {"bar": "missed, with an error in a change of 11%, against a bar of 3.5% and 22% for predicting no change", "least_change_taken_as_resolved": "13%"}, "mean bond length": {"bar": "missed, with an error in a change of 2.7% among films, against a bar of 2% and 22% for predicting no change", "least_change_taken_as_resolved": "4%"}, "mean coordination number": {"bar": "missed, with an error in a change of 13% (15% among films), against a bar of 10% and 69% for predicting no change", "least_change_taken_as_resolved": "17%"}}, "failed": {"Tauc gap, between like materials": "an error in a change of 29%, against a bar of 9% and 24% for predicting no change"}}, "density_g_per_cm3": {"mean": 4.272, "standard_error": 0.021, "cells": 6}, "youngs_modulus_gpa": null, "refractive_index": null, "static_dielectric_constant": {"mean": 10.485, "standard_error": 1.769, "cells": 2}, "tauc_gap_ev": {"mean": 1.369, "standard_error": 0.055, "cells": 4}, "mean_coordination": {"mean": 2.133, "standard_error": 0.007, "cells": 6}, "mean_bond_length_angstrom": {"mean": 2.382, "standard_error": 0.002, "cells": 6}, "formation_energy_ev_per_atom": {"mean": 0.055, "standard_error": 0.002, "cells": 6}, "reuss_lower_bound_on_youngs_modulus_gpa": null, "neighbours": {"As": {"Se": {"number": 3.038, "median_distance_angstrom": 2.428}}, "Se": {"As": {"number": 0.452, "median_distance_angstrom": 2.428}, "Se": {"number": 1.546, "median_distance_angstrom": 2.355}}}, "spectrum": {"note": "Near and below the gap it includes the defect states that so fast a quench leaves. There one cell's transition can dominate, and so coarse a mesh can exaggerate it.", "photon_energy_ev": [0.4, 0.9, 1.4, 1.9, 2.4, 2.9, 3.4, 3.9, 4.4], "epsilon_2": [0.0, 1.211, 0.614, 1.709, 4.924, 7.126, 8.324, 8.764, 8.208]}, "each_cells_hse06_gap_between_levels_at_gamma_ev": null, "hse06_shift_of_the_spectrum_ev": 0.542, "each_cells_refractive_index": [2.715, 2.838, 2.759, null], "notes_on_the_results": {"why_null": "Values of refractive_index and each_cells_refractive_index that aren't known to be sound are left out. Values of each_cells_hse06_gap_between_levels_at_gamma_ev, youngs_modulus_gpa and reuss_lower_bound_on_youngs_modulus_gpa that aren't known to be sound are left out.", "remarks": ["Cell 3 gave no response to a field. Its ε∞ was very uneven or far too large, as a level in the gap can make it, and is left out.", "Cell 4 gave no response to a field. Its gap in r²SCAN is under 0.25 eV on the spectrum's finer mesh, which is too narrow for a finite field, and its response is left out.", "HSE06's highest filled and lowest empty levels at Γ may be a defect's.", "HSE06's shift is how much further apart it puts the six levels on each side of the gap, on average, than r²SCAN does.", "Tauc's line is fitted to the cells' mean r²SCAN spectrum of independent electrons, raised by HSE06's shift, where α is 100,000 to 400,000 cm⁻¹.", "The cells that have a spectrum have a mean density of 4.303 g/cm³."]}, "run_times": ["melt and quench on a learned NEP in LAMMPS, and an anneal on PET-MAD-S 1.6, 6 runs (97 to 104 atoms): 634 to 1,070 s each on 4 vCPUs (AMD EPYC, Intel Xeon).", "r²SCAN+rVV10 relaxation in VASP, 6 runs (97 to 104 atoms): 883 to 2,355 s each on 16 vCPUs (AMD EPYC, Intel Xeon).", "r²SCAN response to a field in VASP, 4 runs (97 to 104 atoms): 2,349 to 4,725 s each on 16 vCPUs (AMD EPYC, Intel Xeon).", "r²SCAN+rVV10 force constants in VASP, 4 runs (97 to 104 atoms): 482 to 863 s each on 16 vCPUs (AMD EPYC, Intel Xeon).", "r²SCAN+rVV10 elastic constants in VASP, 6 runs (97 to 104 atoms): 989 to 1,861 s each on 16 vCPUs (AMD EPYC, Intel Xeon).", "HSE06 levels in VASP, 4 runs (97 to 104 atoms): 158 to 245 s each on 16 vCPUs (AMD EPYC).", "r²SCAN optical spectrum in VASP, 4 runs (97 to 104 atoms): 459 to 831 s each on 16 vCPUs (AMD EPYC, Intel Xeon)."]}